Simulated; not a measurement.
{"formula": "Ca3Pt2Bi3", "space_group": "Cmcm", "property": "relaxed structure and formation energy", "method": {"name": "r²SCAN+rVV10", "program": "dft", "known_error": "On compounds with a large volume per atom in our tests, it missed measured formation enthalpies by 0.06 eV per atom and volumes by 1.7% on average. Its competing phases and elements may have used any of our builds. Put on one zero, their energies agreed within 0.13 meV per atom in nine of ten, but about one magnetic run in fifty ended in another state."}, "notes": ["A learned potential took the relaxation's first steps, and DFT finished it. No distortion of lower symmetry was looked for, except any that an order of spins or orbitals brings, so the crystal may be unstable against one.", "The values with spin–orbit coupling rest on a further run, with no atom moved. All the others leave it out. In our tests on four compounds of Pb, formation energies lay 0.12 eV per atom below measured enthalpies on average without the coupling, and 0.03 below with it.", "The hull is built from a list of measured and predicted phases of these elements, in the same method. Most of those were relaxed by a learned potential and then loosely by DFT, which in a few left the potential's cell as it was.", "In our tests the cohesive energies of 22 transition metals missed by 0.4 eV per atom on average, and a compound carries its elements' errors in proportion.", "Without spin–orbit coupling, which lowers free atoms of Tl, Pb, Bi and Po, the cohesive energy is too high.", "The states at the Fermi level are averaged over about 0.1 eV.", "A label such as Ca1 counts that element's sites, in the structure's order.", "The formation energy is relative to fcc Ca, fcc Pt and rhombohedral Bi.", "Our list of phases has no other structure of this formula, so none was compared."], "values": {"formation_energy_eV_per_atom": -0.845, "energy_above_hull_meV_per_atom": 36, "cohesive_energy_eV_per_atom": 4.16, "band_gap_eV": 0.0, "states_at_fermi_level_per_eV_per_atom": 0.31, "unenhanced_sommerfeld_coefficient_mJ_per_K2_per_mol_of_atoms": 0.72, "density_g_per_cm3": 9.16, "volume_Å3_per_atom": 25.76, "magnetic_order": "none", "formation_energy_with_spin_orbit_eV_per_atom": -0.795, "band_gap_with_spin_orbit_eV": 0.0, "states_at_fermi_level_with_spin_orbit_per_eV_per_atom": 0.28, "dimensions_of_bonding": 3, "is_polar": false, "nearest_neighbours_Å": {"Pt–Bi": 2.73, "Ca–Pt": 3.12}, "neighbours": {"Ca1": "4 Pt at 3.27 Å, 5 Bi (2 at 3.28, 1 at 3.32 and 2 at 3.42 Å) and 2 Ca at 3.78 Å", "Ca2": "4 Pt (1 at 3.12, 2 at 3.42 and 1 at 3.69 Å), 7 Bi at 3.29 to 3.58 Å and 1 Ca at 3.78 Å", "Pt": "4 Bi (2 at 2.73, 1 at 2.79 and 1 at 2.95 Å) and 5 Ca (1 at 3.12, 2 at 3.27 and 2 at 3.42 Å)", "Bi1": "2 Pt at 2.79 Å (105° apart) and 7 Ca (2 at 3.28, 4 at 3.29 and 1 at 3.32 Å)", "Bi2": "3 Pt (2 at 2.73 and 1 at 2.95 Å), 1 Bi at 3.12 Å and 6 Ca at 3.30 to 3.58 Å"}, "lowest_mixture_of_other_formulas": [{"formula": "CaPtBi", "space_group": "Pnma", "share_of_atoms": 0.732, "formation_energy_eV_per_atom": -0.861, "structure_is_by_analogy": true}, {"formula": "Ca11Bi10", "space_group": "I4/mmm", "share_of_atoms": 0.25, "formation_energy_eV_per_atom": -0.98, "structure_is_from": "the Materials Project"}, {"formula": "PtBi2", "space_group": "Pbca", "share_of_atoms": 0.018, "formation_energy_eV_per_atom": -0.274, "structure_is_from": "the Materials Project"}], "energy_above_that_mixture_meV_per_atom": 36}, "structure": {"cell": {"a": 4.678, "b": 11.234, "c": 15.683}, "sites": [["Ca", "4c", 0, 0.1418, 0.25], ["Ca", "8f", 0, 0.4173, 0.1117], ["Pt", "8f", 0, 0.305, 0.6092], ["Bi", "4c", 0, 0.8467, 0.25], ["Bi", "8f", 0, 0.1316, 0.0321]], "relaxed_in": "r²SCAN+rVV10", "before_relaxation": {"source": "a calculated one from the Alexandria database", "space_group": "Cmcm", "cell": {"a": 4.722, "b": 11.355, "c": 15.987}, "sites": [["Ca", "4c", 0, 0.1429, 0.25], ["Ca", "8f", 0, 0.4193, 0.1123], ["Pt", "8f", 0, 0.305, 0.6113], ["Bi", "4c", 0, 0.8476, 0.25], ["Bi", "8f", 0, 0.1334, 0.032]]}}, "notes_on_the_results": {"notes": ["No moments survive from a start with parallel spins."]}, "run_times": {"relaxation_and_ground_state": ["The learned potential PET-MAD, first guess at the structure, which DFT may not use (16 atoms): 10 s on 4 vCPUs (Intel Xeon).", "r²SCAN+rVV10 single point, 2 runs (16 atoms): 15 s (96 k-points, light settings) and 31 s (24 k-points, spin-polarised) on 4 vCPUs (Intel Xeon 6975P-C).", "r²SCAN+rVV10 single point (16 atoms, 288 k-points): 15 s on 16 vCPUs (AMD EPYC).", "r²SCAN+rVV10 single point (16 atoms, 96 k-points, spin-polarised, light settings): 3 s on one H100 GPU.", "r²SCAN+rVV10 relaxation (16 atoms, 120 k-points, 7 steps): 22 s on 16 vCPUs (AMD EPYC).", "r²SCAN+rVV10 single point with band energies (16 atoms, 120 k-points, bands at 112 k-points): 3 s on one H100 GPU.", "r²SCAN+rVV10 single point with density of states (16 atoms, 54 k-points, 432-point k-mesh for the density of states): 15 s on 16 vCPUs (AMD EPYC).", "r²SCAN+rVV10+SOC single point with density of states (16 atoms, 54 k-points, 432-point k-mesh for the density of states): 61 s on 16 vCPUs (AMD EPYC).", "Together these used 34 vCPU-minutes and 7 s of an H100."]}}